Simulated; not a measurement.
{"formula": "Cu2O", "space_group": "Cmcm", "property": "electronic permittivity and Born charges", "method": {"name": "HSE06 perturbation theory, with the ions held, on the structure from r²SCAN", "program": "dft", "known_error": "In our tests of HSE06 on 19 crystals without moments, the electronic permittivity was typically 2% from the measured one, and at worst 35% too low."}, "notes": ["The indices and the reflectance, at normal incidence, hold well below the gap and above the vibrations, and the polarisability is by Clausius and Mossotti's relation. A single permittivity is a mean over directions, and the single index and the reflectance follow from the mean electronic permittivity. The principal indices are listed lowest first, and the birefringence is their spread.", "Tensors have x along a and y in the plane of a and b, and a Born tensor is that of the atom at its site's listed position, with a row for each direction of the field. An element's sites are numbered in the structure's order.", "The structure's stability wasn't tested in HSE06.", "The remaining notes are on the crystal's structure and ground state.", "r²SCAN binds monovalent Cu in oxides too weakly against divalent Cu and the metal, by about 0.1 eV for each Cu atom in our test against measurement. So it makes Cu₂O unstable against CuO and Cu, though the real one is stable.", "r²SCAN puts Cu's and Ag's filled d levels too high, so such a compound's gap is typically 0.8 to 1.5 eV too narrow, and can close."], "caution": "Some of these results are doubtful; see the notes after them.", "values": {"electronic_permittivity": 5.9, "refractive_index": 2.43, "principal_refractive_indices": [2.379, 2.446, 2.459], "birefringence": 0.08, "reflectance_below_the_gap": 0.174, "electronic_polarisability_Å3_per_formula_unit": 5.8, "electronic_permittivity_tensor": [[5.66, 0, 0], [0, 6.05, 0], [0, 0, 5.98]], "born_charges_e": [{"site": "Cu1", "mean": 0.74, "tensor": [[0.24, 0, 0], [0, 0.87, -0.6], [0, -0.56, 1.11]]}, {"site": "Cu2", "mean": 0.87, "tensor": [[1.5, 0, 0], [0, 0.61, 0], [0, 0, 0.51]]}, {"site": "O", "mean": -1.61, "tensor": [[-1.75, 0, 0], [0, -1.47, 0], [0, 0, -1.62]]}]}, "measured": ["Measured on Cu2O (Pn-3m): electronic permittivity 6.46.", "Measured on Cu2O (Pn-3m): electronic permittivity 6.2 (298 K).", "Measured on Cu2O (cuprite, Pn-3m): refractive index 2.849 (298 K, red light).", "Measured on Cu2O (Pn-3m): refractive index 2.787 (at 589 nm)."], "structure": {"cell": {"a": 3.692, "b": 7.215, "c": 5.888}, "sites": [["Cu", "4a", 0, 0, 0], ["Cu", "4c", 0, 0.311, 0.25], ["O", "4c", 0, 0.8437, 0.25]], "relaxed_in": "r²SCAN", "starting_structure": "a calculated one from the Open Quantum Materials Database"}, "ground_state": {"method": "r²SCAN", "program": "dft", "energy_above_hull_meV_per_atom": 120, "magnetic_order": "none"}, "notes_on_the_results": {"notes": ["Where the gap without exact exchange is narrow or closed, as it is here, HSE06's electronic permittivity can be far off.", "The remaining notes are on the crystal's structure and ground state.", "Another structure of this formula, a measured one (COD 9007497) in space group Pn-3m, lies 93 meV per atom below the crystal."]}, "run_times": {"this_property": ["HSE06 single point (6 atoms, 96 k-points): 11 s on 16 vCPUs (AMD EPYC).", "HSE06 DFPT permittivity and Born charges with their ground state (6 atoms, 96 k-points): 4.2 min on 16 vCPUs (AMD EPYC).", "Together these used 71 vCPU-minutes."]}}